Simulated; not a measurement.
{"formula": "BaSrSiSe4", "space_group": "P2_1/m", "property": "spin–orbit splittings at the band edges", "method": {"name": "r²SCAN with spin–orbit coupling", "program": "dft", "known_error": "In our tests on 11 semiconductors with no atom heavier than tellurium, r²SCAN's split-off energies were typically 5% under the measured ones (in Carrier and Wei, arXiv:cond-mat/0403409), while its gaps are usually too narrow, and its spin splittings have had only one test against measurement (Sakano et al., arXiv:1205.3005)."}, "notes": ["The bands, and so the gap, were made self-consistent with spin–orbit coupling, with no atom moved.", "The crystal has an inversion, which with time reversal keeps every level twofold, so no band's spins are split.", "The remaining notes are on the crystal's structure and ground state.", "The gap in r²SCAN+rVV10 is typically 20 to 30% too narrow, by our tests."], "values": {"r²SCAN_gap_without_the_coupling_eV": 2.65, "r²SCAN_gap_with_the_coupling_eV": 2.59, "valence_top_at": "Γ", "conduction_bottom_at": "Γ", "valence_spin_splitting_meV": 0, "valence_spin_splitting_coefficient_α_eV_Å": 0, "conduction_spin_splitting_meV": 0, "conduction_spin_splitting_coefficient_α_eV_Å": 0}, "structure": {"cell": {"a": 6.883, "b": 6.969, "c": 8.866, "beta": 108.6}, "sites": [["Ba", "2e", 0.2097, 0.25, 0.0447], ["Sr", "2e", 0.2775, 0.25, 0.5715], ["Si", "2e", 0.789, 0.25, 0.2159], ["Se", "2e", 0.5838, 0.25, 0.3724], ["Se", "2e", 0.6375, 0.25, 0.9456], ["Se", "4f", -0.0025, 0.0045, 0.7187]], "relaxed_in": "r²SCAN+rVV10", "starting_structure": "a calculated one, made by putting other elements into a structure from the Materials Project or the Crystallography Open Database and relaxing it with the learned potential PET-OMat"}, "ground_state": {"method": "r²SCAN+rVV10", "program": "dft", "energy_above_hull_meV_per_atom": 29, "magnetic_order": "none"}, "notes_on_the_results": {"notes": ["Without the coupling, neither edge is a threefold level that lies clear of the other bands, so no split-off energy is given.", "The remaining notes are on the crystal's structure and ground state.", "The crystal lies 29 meV per atom above another structure of this formula, one from Alexandria in space group P2_1/m too but with its atoms arranged differently."]}, "run_times": {"this_property": ["r²SCAN single point, 2 runs (14 atoms): 14 s (24 k-points) and 16 s (96 k-points) on 4 vCPUs (AMD EPYC).", "r²SCAN single point with band energies (14 atoms, 24 k-points, bands at 75 k-points): 11 s on 16 vCPUs (AMD EPYC).", "r²SCAN single point with band energies (14 atoms, 24 k-points, bands at 28 k-points): 14 s on 4 vCPUs (AMD EPYC).", "r²SCAN+SOC single point with band energies (14 atoms, 24 k-points, with a search for the band edges over many further k-points): 20 s on 16 vCPUs (AMD EPYC).", "Together these used 11 vCPU-minutes."]}}